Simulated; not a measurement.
{"formula": "Pb3Zn3(TeO6)(PO4)2", "space_group": "P321", "property": "Seebeck coefficient against doping and temperature", "of": {"carriers": "holes"}, "method": {"name": "Boltzmann equation at a constant relaxation time, on HSE06's bands with spin–orbit coupling, as our own script fitted them to its levels and r²SCAN's", "program": "The DFT code and BoltzTraP2 26.3.1", "known_error": "In our only tests with gaps over 1 eV in r²SCAN, on three oxides and TiCoSb, whose gaps reach 2.2 eV, it fell short of all 14 measured coefficients, typically by a third."}, "notes": ["BoltzTraP2 interpolated the bands from 81 k-points that symmetry leaves distinct, and misses further points near the edges by about 3 meV.", "Each mass is that of one parabolic band with as many holes and the same conductivity or Seebeck coefficient.", "The values without an axis are for grains of all orientations side by side.", "While one sign of carrier conducts, the coefficient depends on how the relaxation time changes with energy, and not on its length. The second set of values has scattering in proportion to the density of states, which in doped crystals missed measurements by more, nearly always falling short, and sometimes had the wrong sign.", "Doping only moves the Fermi level in the static crystal's bands, which is crude at 10²¹ per cm³. Phonon drag and polarons are left out, and whether the crystal can be so doped or so heated isn't calculated.", "The remaining notes are on the crystal's structure and ground state.", "The gap in r²SCAN is typically 20 to 30% too narrow, by our tests.", "With spin–orbit coupling a gap in r²SCAN is usually too narrow, so it needn't be nearer the real one than the gap without."], "caution": "Some of these results are doubtful; see the notes after them.", "structure": {"cell": {"a": 8.402, "c": 5.195}, "sites": [["Pb", "3e", 0.4063, 0, 0], ["Zn", "3f", 0.7506, 0, 0.5], ["P", "2d", "1/3", "2/3", 0.4526], ["Te", "1a", 0, 0, 0], ["O", "2d", "1/3", "2/3", 0.7458], ["O", "6g", 0.0923, 0.2165, 0.7883], ["O", "6g", 0.2007, 0.7269, 0.3382]], "relaxed_in": "r²SCAN", "starting_structure": "a measured one from the Crystallography Open Database"}, "values": {"net_doping_per_cm3": [1e+18, 1e+19, 1e+20, 1e+21], "seebeck_coefficient_microvolt_per_K": {"300 K": [687, 490, 300, 128], "600 K": [769, 570, 373, 178], "900 K": [803, 605, 406, 208]}, "seebeck_coefficient_with_scattering_by_density_of_states_microvolt_per_K": {"300 K": [543, 347, 169, 68], "600 K": [686, 488, 293, 120], "900 K": [748, 550, 353, 164]}, "seebeck_coefficient_by_axis_microvolt_per_K": {"a": {"300 K": [682, 485, 296, 128], "600 K": [767, 569, 371, 176], "900 K": [801, 602, 404, 206]}, "c": {"300 K": [702, 505, 311, 126], "600 K": [774, 576, 378, 182], "900 K": [809, 611, 413, 215]}}, "conductivity_over_relaxation_time_1e18_per_ohm_m_s": {"300 K": [0.0083, 0.082, 0.8, 6.9], "600 K": [0.0056, 0.056, 0.56, 5.0], "900 K": [0.0041, 0.041, 0.4, 3.7]}, "conductivity_over_relaxation_time_by_axis_1e18_per_ohm_m_s": {"a": {"300 K": [0.0095, 0.095, 0.91, 7.8], "600 K": [0.0063, 0.063, 0.63, 5.6], "900 K": [0.0046, 0.045, 0.45, 4.1]}, "c": {"300 K": [0.0058, 0.058, 0.58, 5.2], "600 K": [0.0042, 0.042, 0.42, 3.8], "900 K": [0.0032, 0.032, 0.31, 2.9]}}, "fermi_level_below_the_valence_band_top_eV": {"300 K": [-0.13, -0.07, -0.01, 0.07], "600 K": [-0.34, -0.22, -0.1, 0.03], "900 K": [-0.57, -0.39, -0.21, -0.02]}, "conductivity_mass_in_electron_masses": {"300 K": [3.4, 3.4, 3.5, 4.1], "600 K": [5.0, 5.0, 5.1, 5.7], "900 K": [6.9, 6.9, 7.0, 7.6]}, "seebeck_mass_in_electron_masses": {"300 K": [4.5, 4.5, 4.7, 4.9], "600 K": [4.2, 4.2, 4.2, 3.9], "900 K": [3.7, 3.7, 3.6, 3.4]}, "highest_power_factor_over_relaxation_time_1e10_W_per_m_K2_s": {"300 K": 12, "600 K": 16, "900 K": 16}, "doping_at_that_power_factor_per_cm3": {"300 K": 7e+20, "600 K": 9e+20, "900 K": 1e+21}, "seebeck_coefficient_at_that_power_factor_microvolt_per_K": {"300 K": 159, "600 K": 187, "900 K": 208}, "gap_of_these_bands_eV": 4.44}, "ground_state": {"method": "r²SCAN", "program": "dft", "energy_above_hull_meV_per_atom": 0, "magnetic_order": "none"}, "notes_on_the_results": {"notes": ["The bands are r²SCAN's, corrected by a fit to HSE06's own levels at 60 k-points. Near the edges the fit misses a point that is left out of it by about 22 meV, on average.", "The bands have a gap of 4.44 eV, against a gap of 3.56 eV in r²SCAN with spin–orbit coupling.", "Within 0.3 eV of their top, the valence bands have maxima at a point near k = (0, 0, 0.1) (2 valleys, in one spin–orbit branch), at H (one valley, in one spin–orbit branch, 0.21 eV lower), at a point near k = (0.25, 0.02, 0.07) (6 valleys, in one spin–orbit branch, 0.29 eV lower) and at H (2 valleys, in one spin–orbit branch, 0.29 eV lower). Here k is in the reciprocal axes of the conventional cell. Near the valence band's top the fit misses one of HSE06's own levels by 98 meV, so a valley there may be only the fit's, and the holes' masses and coefficients may be well off. Valleys with a barrier of under 15 meV between them count as one. Where the coupling parts the spins, a valley that is named for a point may lie beside it.", "The highest power factor is sought among the dopings of 10¹⁷ to 10²¹ per cm³ that give the coefficient the carriers' own sign, and leave the Fermi level within 0.5 eV of the gap. At 900 K it is still rising at one of those limits."]}, "run_times": {"this_property": ["r²SCAN+SOC single point with band energies, 5 runs (23 atoms, 36 k-points): from 19 s (bands at 4 k-points) to 74 s (bands at 72 k-points) on 16 vCPUs (AMD EPYC), summing to 2.9 min.", "Gaussian-process model of a hybrid's correction to the bands, 5 runs: 1 to 3 s each on 4 vCPUs, summing to 10 s.", "HSE06+SOC single point with band energies, 8 runs (23 atoms, 16 k-points, light settings): from 3.0 min (bands at 6 k-points) to 6.8 min (bands at 9 k-points) on 32 vCPUs, summing to 32 min.", "BoltzTraP2, band interpolation and Boltzmann transport (23 atoms, 28 bands, 81 irreducible k-points): 10 s on 4 vCPUs (AMD EPYC).", "BoltzTraP2, band interpolation and search for valleys (23 atoms, 28 bands, 81 irreducible k-points): 4 s on 4 vCPUs (Intel Xeon).", "Together these used 18 vCPU-hours."]}}